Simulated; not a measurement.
{"formula": "LiSr2ReN4", "space_group": "P2_1/m", "property": "surface energy and band edges", "of": {"face": "(1 0 -2)", "termination": "SrN (out of Sr2N), with Sr (out of Sr2N) at 0.89 Å and N at 1.32 Å beneath it as cut"}, "method": {"name": "r²SCAN on a slab, with HSE06 for the band edges that are marked so", "program": "dft", "known_error": "In our tests on ten faces, ionisation energies were on average 0.4 eV off in HSE06 and 0.8 in r²SCAN, and up to 1.1 and 1.7 too low (MgO), and seven faces' affinities 0.3 and 0.4 eV off on average, and up to 0.9 and 1.2; the surface energy is untested."}, "notes": ["The cut isn't flat, but goes round some atoms.", "The cut breaks 16.7 Sr–N (2.69 to 2.85 Å) and 5.6 Li–N (2.20 to 2.34 Å) bonds per nm², for the two new faces together.", "The slab is bare and stoichiometric. A learned potential (PET-OMat) chose its cut and starting positions, from which r²SCAN relaxed it, with its middle held. A reconstruction may have been missed.", "The values leave out spin–orbit coupling.", "The remaining notes are on the crystal's structure and ground state.", "The gap in r²SCAN is typically 20 to 30% too narrow, by our tests."], "structure": {"cell": {"a": 6.167, "b": 5.852, "c": 6.888, "beta": 106.51}, "sites": [["Li", "2e", 0.1904, 0.25, 0.3106], ["Sr", "2e", 0.7175, 0.25, 0.4311], ["Sr", "2e", 0.7614, 0.25, 0.9432], ["Re", "2e", 0.2168, 0.25, 0.798], ["N", "2e", 0.3817, 0.25, 0.0625], ["N", "2e", 0.3994, 0.25, 0.6283], ["N", "4f", 0.0302, 0.0054, 0.7482]], "relaxed_in": "r²SCAN", "starting_structure": "a calculated one from the Materials Project", "slab": {"atoms": 96, "thickness_A": 19.9, "surface_cell": {"a": 5.85, "b": 12.3, "gamma": 90.0}}}, "values": {"surface_energy_J_per_m2": 0.72, "ionisation_energy_eV": 3.0, "electron_affinity_eV": 0.8, "ionisation_energy_hse06_eV": 3.42, "electron_affinity_hse06_eV": 0.56, "tensile_surface_stress_averaged_over_directions_N_per_m": 0.1, "outer_atoms_move_out_from_slab_middle_A": {"N": -0.11, "Sr": -0.21}}, "ground_state": {"method": "r²SCAN", "program": "dft", "energy_above_hull_meV_per_atom": 0, "magnetic_order": "none"}, "run_times": {"this_property": ["The learned potential PET-OMat, first guess at the structure, which DFT may not use (16 atoms): 10 s on 4 vCPUs (AMD EPYC).", "The learned potential PET-OMat, screening and relaxations of candidate slabs, 3 runs (at most 128 atoms): from 96 s (1 face) to 9.6 min (15 faces) on 16 vCPUs (AMD EPYC), summing to 14 min.", "r²SCAN relaxation in a fixed cell, 6 runs (cell with vacuum): from 15 s (32 atoms, 9 k-points, 6 steps) to 51 s (96 atoms, 6 k-points, 5 steps) on 16 vCPUs (AMD EPYC), summing to 2.9 min.", "r²SCAN single point, 6 runs: from 12 s (16 atoms, 60 k-points) to 34 s (32 atoms, 12 k-points, cell with vacuum) on 4 vCPUs (AMD EPYC), summing to 2.0 min.", "r²SCAN single point, 6 runs (cell with vacuum): from 13 s (64 atoms, 3 k-points) to 44 s (96 atoms, 8 k-points) on 16 vCPUs, summing to 2.3 min.", "r²SCAN single point with band energies, 3 runs (cell with vacuum): from 40 s (48 atoms, 12 k-points, bands at 22 k-points) to 91 s (96 atoms, 8 k-points, bands at 18 k-points) on 16 vCPUs (AMD EPYC), summing to 2.9 min.", "r²SCAN single point with band energies, 2 runs (16 atoms, bands at 1 k-point): 7 s (40 k-points) and 7 s (30 k-points) on 4 vCPUs (AMD EPYC).", "HSE06 single point with band energies (16 atoms, 40 k-points, bands at 1 k-point): 16 s on 16 vCPUs (AMD EPYC).", "HSE06 single point, 3 runs (cell with vacuum): from 23 s (32 atoms, 6 k-points) to 63 s (64 atoms, 3 k-points) on 16 vCPUs (AMD EPYC), summing to 1.9 min.", "Together these used 6.7 vCPU-hours.", "These runs were for 3 cuts of its faces together."]}}